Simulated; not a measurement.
{"formula": "EuIrGe3", "space_group": "I4mm", "property": "the elastic constants, and the bulk, shear and Young's moduli", "method": {"name": "small strains, starting from the crystal as relaxed in revPBE+D3", "program": "our DFT code", "run_in": "revPBE+D3", "as_run": ["Our DFT code strained the relaxed crystal, in revPBE+D3."], "in_general": "The cell is strained slightly along each independent direction, its atoms are relaxed, and the elastic constants are read from the stresses, in the ground state's own method and magnetic order. The moduli are Hill's means for a dense polycrystal at 0 K. They say how a perfect crystal gives at first, and nothing of when it yields or breaks. Our DFT code, VASP or ABINIT gives the forces and stresses, and our own scripts fit the constants to them. Outside our DFT code they also relax the atoms, and they correct VASP's stress for its cutoff."}, "notes": ["Our DFT code strained the relaxed crystal, in revPBE+D3."], "values": {"bulk_modulus_in_GPa": 104, "shear_modulus_in_GPa": 47, "Young's_modulus_in_GPa": 122}, "structure": {"cell": {"a": 4.372, "c": 10.021}, "sites": [["Eu", "2a", 0, 0, 0], ["Ir", "2a", 0, 0, 0.3488], ["Ge", "2a", 0, 0, 0.5858], ["Ge", "4b", 0, 0.5, 0.2407]], "relaxed_in": "revPBE+D3", "starting_structure": "a calculated one from the Materials Project"}, "notes_on_the_results": {"notes": ["Elastic constants in GPa (atoms relaxed under strains of about 2%, x along a and y in the plane of a and b): C₁₁ = 172, C₁₂ = 53.4, C₁₃ = 79.2, C₃₃ = 176, C₄₄ = 43.5, C₆₆ = 46.4.", "A polycrystal, by Hill's mean: bulk modulus 104 GPa, shear modulus 46.9 GPa, Young's modulus 122 GPa, Poisson's ratio 0.30."]}, "run_times": {"this_calculation": ["Our DFT code, revPBE+D3 relaxation in a fixed cell for the elastic constants, 5 runs (10 atoms, 1,792 k-points, spin-polarised): from 87 s (2 steps) to 16 min (4 steps) on 16 vCPUs, summing to 37 min."]}}